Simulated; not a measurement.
{"formula": "FePt3", "space_group": "Pm-3m", "property": "relaxed structure and ground state", "method": {"name": "B3LYP", "program": "dft", "in_general": "The crystal is relaxed with density functional theory in a plane-wave PAW code, using B3LYP, a hybrid functional that was fitted to molecules, with a fifth of exact exchange, with spin. DFT starts from a learned potential's guess (PET-MAD or PET-OMat) where that lies near the starting structure, and from the starting structure too where the guess goes far. A few collinear magnetic orders are tried wherever a moment survives, and the relaxation keeps the starting symmetry unless such an order lowers it. All this is at 0 K, for perfectly ordered crystals, without zero-point energy, spin–orbit coupling, a Hubbard U or long-range dispersion forces. Here r²SCAN relaxes each crystal first and searches its magnetic orders. B3LYP then relaxes it again on a coarser k-mesh, and its energy is corrected to the usual mesh by the change that r²SCAN shows between the two. In HSE06, where we tested it, that leaves an error of about 2 meV per atom in an insulator, and up to 20 in a metal. Where both functionals give a crystal no moments and a gap of over 0.15 eV, and r²SCAN shows that the coarser mesh displaces its structure, that is corrected in the same way.", "caveats": ["In a magnetic alloy or element, B3LYP has several states of the d orbitals, and one of lower symmetry may lie below this one. In our tests in HSE06 one did in four of eight such metals, by 0.04 to 0.21 eV per atom."]}, "notes": ["B3LYP began from r²SCAN's result, and ran on a coarser k-mesh. Its energy is corrected to the usual mesh by the change that r²SCAN shows between the two, which in a metal leaves it uncertain by 5 to 20 meV per atom."], "values": {"volume_Å3_per_atom": 15.46, "density_g_per_cm3": 17.22, "formation_energy_eV_per_atom": -0.388, "band_gap_eV": 0.0, "magnetic_order": "ferromagnetic", "net_spin_moment_μB_per_formula_unit": 5.19, "largest_atomic_spin_moment_μB": 3.73}, "structure": {"cell": {"a": 3.954}, "sites": [["Fe", "1a", 0, 0, 0], ["Pt", "3c", 0, 0.5, 0.5]], "relaxed_in": "B3LYP", "starting_structure": "a measured one from the Crystallography Open Database", "before_relaxation": {"space_group": "Pm-3m", "cell": {"a": 3.864}, "sites": [["Fe", "1a", 0, 0, 0], ["Pt", "3c", 0, 0.5, 0.5]]}}, "measured": ["Measured at an unlisted temperature: a = 3.864 Å (The Canadian Mineralogist 13, 117, 1975; COD 9013737). The relaxed volume is 7.2% larger."], "notes_on_the_results": {"notes": ["Relaxed FePt₃: space group Pm-3m, 4 atoms in the primitive cell, 15.46 Å³ per atom, 17.22 g/cm³", "Neighbours: Fe has 12 Pt at 2.80 Å [cuboctahedron]. Pt has 4 Fe at 2.80 Å and 8 Pt at 2.80 Å [cuboctahedron]. The shortest Fe–Fe distance is 3.95 Å.", "Formation energy: −0.388 eV per atom, from ferromagnetic bcc Fe (space group Im-3m) and fcc Pt (space group Fm-3m, ferromagnetic in the lowest state that our search found in B3LYP, unlike the real metal).", "Magnetism: ferromagnetic, with a net moment of 5.19 μB per formula unit (μ₀M = 0.978 T). The moments within atomic spheres, whose radii are about 0.4 of each atom's shortest bond and so grow with it, are Fe 3.73, Pt 0.55 μB. r²SCAN puts a state with other moments lower, but this is the lowest that B3LYP reached. In r²SCAN itself, the best order with opposed spins lies 36 meV per Fe below parallel spins.", "A second start, with a U on the open shells, didn't converge in at least one of the states that were compared. So a lower state may have been missed, which can lie 0.2 eV per atom below this one. In a magnetic alloy or element, B3LYP has several states of the d orbitals, and one of lower symmetry may lie below this one. In our tests in HSE06 one did in four of eight such metals, by 0.04 to 0.21 eV per atom.", "r²SCAN had relaxed the crystal to 14.65 Å³ per atom.", "Band gap (B3LYP): none, so it is a metal."]}, "run_times": {"this_calculation": ["r²SCAN single point, 14 runs: from 4 s (4 atoms, 432 k-points, spin-polarised) to 20 s (8 atoms, 810 k-points, spin-polarised) on 4 vCPUs, summing to 2.1 min.", "r²SCAN single point, 3 runs (spin-polarised): from 13 s (16 atoms, 256 k-points, light settings) to 81 s (16 atoms, 864 k-points) on 16 vCPUs, summing to 2.0 min.", "r²SCAN relaxation (4 atoms, 686 k-points, spin-polarised, 5 steps): 7 s on 4 vCPUs (AMD EPYC).", "r²SCAN relaxation, 3 runs (spin-polarised, 5 steps): from 15 s (4 atoms, 3,456 k-points) to 44 s (8 atoms, 300 k-points) on 16 vCPUs, summing to 90 s.", "r²SCAN single point (4 atoms, 9×9×9 k-mesh, spin-polarised, light settings): 6 s on 4 vCPUs (AMD EPYC).", "B3LYP single point, 3 runs (spin-polarised): from 2.3 min (4 atoms, 432 k-points) to 6.0 min (8 atoms, 216 k-points) on 16 vCPUs, summing to 12 min.", "B3LYP single point, with its SCF unconverged, 2 runs (8 atoms, 216 k-points, spin-polarised): 98 s to 2.0 min each on 16 vCPUs.", "B3LYP relaxation, 2 runs (spin-polarised, 6 steps): 6.6 min (4 atoms, 432 k-points) and 20 min (8 atoms, 216 k-points) on 16 vCPUs (Intel Xeon).", "Together these used 12 vCPU-hours."]}}